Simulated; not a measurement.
{"material": "amorphous Al₀.₅Ta₀.₅O₁.₇₁N₀.₁₉ on monolayer MoSe₂", "family": "amorphous insulators on monolayer channels", "design": {"channel": "MoSe2", "host": "Ta", "guest": "Al", "share": 0.5, "nitrogen": 0.1}, "what": "one periodic stack of amorphous Al₀.₅Ta₀.₅O₁.₇₁N₀.₁₉ and monolayer MoSe₂, with two interfaces", "formula": "Al22Mo12Ta22H8N8O80Se24", "method": "A stack is periodic, with one perfect trigonal prismatic sheet of 12 formula units between the two faces of a film of the insulator. The film was melted and quenched alone by the learned potential PET-MAD, with every mass set to 25 u, and four hydrogens on each face, which extra anions balance (two H₂O in an oxide). Restraints kept it within 21 Å, the anions apart, and each hydrogen on an anion near its face. That potential, with D3's dispersion, laid the sheet on the film and set the stack's height. Then r²SCAN+rVV10 relaxed its atoms for up to about eight steps at Γ, and r²SCAN at one other k-point lined up the sheet and the film's middle by the potentials at their atoms. The insulator's edges are medians over 6 cells of the glass alone, which PET-MAD quenched and r²SCAN relaxed. They are from PBE0 with 1/ε∞ of exact exchange, in one snapshot of PET-MAD's zero-point and 300 K vibrations. The sheet is cut from the 2H crystal, as r²SCAN+rVV10 relaxes that. Its edges are the free sheet's in HSE06, each moved as spin–orbit coupling moves r²SCAN's. The code is our DFT code, but for the crystal, the spin–orbit shifts and the glass's ε∞, which are VASP's.", "check_against_measurements": {"summary": "This method failed its check, against 20 barriers for holes by photoemission on MoS₂ and WS₂ of one or more layers. A change of insulator was 1.31 eV off (root mean square), where 0.5 was allowed and predicting no change gives 1.28. The values were 1.0 eV off, and the worst, one each of TiO₂ and ZnO, 2.5 eV. Three changes of channel on silica were 0.95 eV off, against 0.57. Six conduction edges by internal photoemission were from 0.4 eV too low to 1.4 eV too high. These figures are from before hydrogen was tethered to the anions in the melt. The channel's gap, which the barrier for electrons subtracts, is unchecked, as are the density, the permittivity and the bonds.", "properties": {}}, "caveats": ["The barriers rest on the dipoles of the film's faces, which the potential and the assumed amount of hydrogen set, and the standard errors leave that out. The potential feels no long-range field, and nothing keeps a film unpolarised. So a stack's barriers are for the film's middle, between faces whose own can differ by 2 eV. An insulator that is grown on a sheet may meet it quite differently, and its screening of the sheet's gap isn't included.", "A stack has a gap if r²SCAN gives it over 0.3 eV at its one k-point. The others are averaged in, and the mean is unsound if they are the majority.", "By our own rule, a cell is partly crystallised if its cations' strongest Bragg peak is over half a perfect crystal's. Glassy ones have 0.15 to 0.4 of it, and some lie between.", "The hybrid's gaps of these glasses can miss those of real films by about 2 eV either way. Silica's is 9.9 eV against a measured 8.9 (Afanas'ev and Stesmans, 2000).", "The quick quench leaves defects in some films, such as molecules of water, or silicon with under four anions."], "this_stack": {"electron_barrier_ev": 0.756, "hole_barrier_ev": 2.764, "r2scan_gap_at_one_k_point_ev": 1.996}, "mean_of_all_stacks": {"electron_barrier_ev": 0.963, "hole_barrier_ev": 2.58, "percent_with_a_gap": 100.0}, "partly_crystallised": false, "strongest_bragg_peak_of_the_cations": 0.191, "closest_pair_across_without_hydrogen": {"atoms": "Se–O", "angstrom": 2.97}, "hydrogens_on_no_anion": 0, "oxygens_with_two_or_more_hydrogens": 0, "quench_ps": 14.1, "structure_from_learned_potential": {"lattice_angstrom": [[11.46, 0.0, 0.0], [-5.73, 9.924, 0.0], [0.0, 0.0, 27.696]], "sites_fractional": [["Mo", 0.1548, 0.667, 0.0616], ["Se", 0.8216, 0.3351, 0.0014], ["Se", 0.8203, 0.335, 0.1203], ["Mo", 0.3213, 0.0013, 0.0611], ["Se", 0.9866, 0.6668, 0.0031], ["Se", 0.9882, 0.6673, 0.1216], ["Mo", 0.1544, 0.1671, 0.0614], ["Se", 0.8216, 0.8341, 0.002], ["Se", 0.8211, 0.8339, 0.1216], ["Mo", 0.3217, 0.5006, 0.0607], ["Se", 0.9863, 0.1666, 0.0025], ["Se", 0.9878, 0.1678, 0.1212], ["Mo", 0.4882, 0.8342, 0.0614], ["Se", 0.154, 0.5005, 0.0013], ["Se", 0.1556, 0.5006, 0.1205], ["Mo", 0.4873, 0.3341, 0.0609], ["Se", 0.1538, 0.0005, 0.0016], ["Se", 0.1559, 0.0015, 0.1213], ["Mo", 0.6542, 0.6675, 0.0617], ["Se", 0.3202, 0.3332, 0.0012], ["Se", 0.3213, 0.3343, 0.1208], ["Mo", 0.8204, 0.0001, 0.0619], ["Se", 0.4891, 0.668, 0.0015], ["Se", 0.4869, 0.6672, 0.1211], ["Mo", 0.6541, 0.1675, 0.0608], ["Se", 0.3211, 0.8339, 0.0018], ["Se", 0.3211, 0.8346, 0.1212], ["Mo", 0.8199, 0.501, 0.0617], ["Se", 0.4873, 0.1673, 0.001], ["Se", 0.4884, 0.1682, 0.1202], ["Mo", 0.9883, 0.8348, 0.0619], ["Se", 0.6543, 0.5015, 0.0018], ["Se", 0.6529, 0.5, 0.1213], ["Mo", 0.9879, 0.3344, 0.0615], ["Se", 0.6548, 0.0002, 0.0016], ["Se", 0.6537, 0.0018, 0.1212], ["O", 0.4901, 0.3204, 0.6179], ["O", 0.645, 0.5237, 0.8787], ["Al", 0.3968, 0.7018, 0.852], ["O", 0.0889, 0.5715, 0.4644], ["Ta", 0.5238, 0.1256, 0.4397], ["O", 0.1017, 0.7884, 0.8096], ["O", 0.8179, 0.4587, 0.265], ["O", 0.4709, 0.2396, 0.7527], ["O", 0.5904, 0.0006, 0.4623], ["O", 0.2342, 0.0811, 0.6467], ["Al", 0.9343, 0.4195, 0.2442], ["O", 0.0879, 0.272, 0.5158], ["O", 0.418, 0.1, 0.2254], ["O", 0.6548, 0.4793, 0.3559], ["Al", 0.7351, 0.4128, 0.3183], ["Al", 0.9434, 0.4118, 0.7934], ["O", 0.983, 0.2546, 0.6197], ["O", 0.9068, 0.7089, 0.7297], ["Ta", 0.5093, 0.6283, 0.6953], ["O", 0.8058, 0.0877, 0.523], ["O", 0.3453, 0.8189, 0.8754], ["Al", 0.8893, 0.0996, 0.6505], ["O", 0.0925, 0.8982, 0.5565], ["Al", 0.3785, 0.8622, 0.3665], ["O", 0.6276, 0.0764, 0.2715], ["O", 0.6132, 0.7291, 0.7464], ["O", 0.1871, 0.1721, 0.5723], ["Ta", 0.5891, 0.0752, 0.6261], ["O", 0.137, 0.9518, 0.7272], ["O", 0.5753, 0.5081, 0.4505], ["O", 0.0304, 0.0341, 0.4835], ["O", 0.2561, 0.7041, 0.3779], ["O", 0.5927, 0.2686, 0.4834], ["Ta", 0.2443, 0.9074, 0.683], ["O", 0.6861, 0.4818, 0.5509], ["N", 0.6201, 0.6976, 0.64], ["Al", 0.1868, 0.889, 0.5081], ["Al", 0.9586, 0.6783, 0.6743], ["Al", 0.7138, 0.5726, 0.4085], ["O", 0.2723, 0.3742, 0.6251], ["O", 0.2902, 0.0622, 0.4916], ["O", 0.0322, 0.8277, 0.6382], ["Ta", 0.7333, 0.8303, 0.5958], ["O", 0.568, 0.2716, 0.3095], ["Ta", 0.1348, 0.3434, 0.5826], ["Ta", 0.679, 0.4137, 0.6129], ["O", 0.8668, 0.5843, 0.6231], ["Al", 0.1981, 0.5736, 0.4168], ["O", 0.8547, 0.4189, 0.3615], ["O", 0.8198, 0.7434, 0.4013], ["O", 0.3207, 0.5484, 0.4481], ["O", 0.1074, 0.7947, 0.9102], ["Ta", 0.9234, 0.107, 0.7798], ["Ta", 0.201, 0.1496, 0.8401], ["N", 0.0227, 0.0206, 0.8027], ["Ta", 0.7708, 0.5626, 0.8282], ["O", 0.6987, 0.2643, 0.6053], ["O", 0.7032, 0.4305, 0.6839], ["O", 0.0676, 0.5342, 0.7565], ["O", 0.785, 0.3067, 0.7677], ["Ta", 0.9341, 0.14, 0.4774], ["O", 0.4034, 0.9722, 0.642], ["N", 0.0917, 0.9775, 0.3793], ["O", 0.3829, 0.3497, 0.5054], ["Al", 0.9677, 0.624, 0.4731], ["Ta", 0.7007, 0.033, 0.3927], ["O", 0.6259, 0.8344, 0.5464], ["O", 0.459, 0.4849, 0.8024], ["Ta", 0.9369, 0.3173, 0.363], ["O", 0.2628, 0.7955, 0.5193], ["Al", 0.6252, 0.9736, 0.5214], ["O", 0.4109, 0.4321, 0.3724], ["O", 0.8234, 0.758, 0.5646], ["O", 0.9195, 0.1105, 0.7123], ["O", 0.2122, 0.2498, 0.4385], ["Ta", 0.227, 0.1818, 0.5011], ["O", 0.9945, 0.6303, 0.5369], ["Al", 0.3179, 0.2463, 0.623], ["O", 0.8014, 0.532, 0.4544], ["Al", 0.4966, 0.1129, 0.2797], ["O", 0.1282, 0.7069, 0.6813], ["O", 0.8144, 0.7467, 0.813], ["Ta", 0.2417, 0.6785, 0.7388], ["O", 0.3504, 0.6413, 0.6953], ["Al", 0.087, 0.9896, 0.6083], ["O", 0.5496, 0.0298, 0.5612], ["N", 0.0869, 0.1635, 0.8908], ["Ta", 0.0105, 0.8524, 0.7735], ["O", 0.8542, 0.254, 0.2168], ["O", 0.891, 0.2322, 0.4319], ["O", 0.9661, 0.3301, 0.2935], ["Al", 0.9564, 0.7266, 0.5791], ["N", 0.6467, 0.167, 0.3909], ["Ta", 0.3757, 0.4261, 0.437], ["O", 0.263, 0.0298, 0.8522], ["Ta", 0.2797, 0.0608, 0.3649], ["O", 0.9751, 0.2754, 0.806], ["O", 0.8958, 0.5053, 0.8358], ["O", 0.5467, 0.8917, 0.3666], ["O", 0.5623, 0.7274, 0.8491], ["Al", 0.682, 0.7943, 0.8033], ["Al", 0.4791, 0.3324, 0.3483], ["Al", 0.4102, 0.3515, 0.7594], ["O", 0.2494, 0.251, 0.783], ["O", 0.358, 0.9702, 0.4104], ["O", 0.447, 0.4464, 0.7062], ["Al", 0.2089, 0.8593, 0.8602], ["N", 0.8315, 0.1163, 0.3412], ["O", 0.1102, 0.4223, 0.3841], ["O", 0.7558, 0.9708, 0.7992], ["O", 0.8362, 0.9833, 0.4309], ["Ta", 0.8089, 0.1345, 0.2688], ["N", 0.3507, 0.9674, 0.3183], ["O", 0.0764, 0.5483, 0.2183], ["O", 0.6207, 0.1537, 0.6914], ["O", 0.3211, 0.6725, 0.7966], ["O", 0.3448, 0.5554, 0.8877], ["Ta", 0.9631, 0.8996, 0.4264], ["N", 0.3204, 0.8718, 0.7353], ["Al", 0.6485, 0.4376, 0.4916], ["Al", 0.1511, 0.627, 0.5265], ["O", 0.7139, 0.0081, 0.6329], ["O", 0.3514, 0.3078, 0.8761], ["O", 0.4295, 0.2155, 0.4021], ["O", 0.1615, 0.5108, 0.565], ["Ta", 0.6461, 0.2972, 0.7311], ["O", 0.8374, 0.9986, 0.2419], ["O", 0.676, 0.4646, 0.7784], ["O", 0.926, 0.9875, 0.6183], ["O", 0.0423, 0.8035, 0.4628], ["Ta", 0.4601, 0.4918, 0.8673], ["O", 0.3173, 0.1984, 0.3226], ["H", 0.2885, 0.9148, 0.2903], ["H", 0.1606, 0.5513, 0.2229], ["H", 0.3682, 0.1462, 0.2219], ["H", 0.8542, 0.9919, 0.2082], ["H", 0.3522, 0.8286, 0.9104], ["H", 0.986, 0.1069, 0.8941], ["H", 0.0566, 0.6986, 0.9134], ["H", 0.1237, 0.2405, 0.9146]]}, "structure_after_r2scan": {"lattice_angstrom": [[11.46, 0.0, 0.0], [-5.73, 9.924, 0.0], [0.0, 0.0, 27.696]], "sites_fractional": [["Mo", 0.1885, 0.7152, 0.0625], ["Se", 0.855, 0.3835, 0.0026], ["Se", 0.8544, 0.3821, 0.1224], ["Mo", 0.3554, 0.0495, 0.0619], ["Se", 0.0184, 0.7128, 0.0046], ["Se", 0.0223, 0.7154, 0.1232], ["Mo", 0.1884, 0.2156, 0.0617], ["Se", 0.8561, 0.8827, 0.0025], ["Se", 0.8546, 0.8826, 0.1224], ["Mo", 0.3555, 0.5492, 0.0609], ["Se", 0.0207, 0.2166, 0.0027], ["Se", 0.0222, 0.2161, 0.1223], ["Mo", 0.5216, 0.8822, 0.0616], ["Se", 0.1874, 0.5492, 0.0016], ["Se", 0.1914, 0.5495, 0.1215], ["Mo", 0.5218, 0.3823, 0.0617], ["Se", 0.1876, 0.0481, 0.0021], ["Se", 0.1899, 0.0505, 0.1222], ["Mo", 0.6883, 0.7157, 0.0622], ["Se", 0.3556, 0.3823, 0.0012], ["Se", 0.355, 0.3828, 0.1214], ["Mo", 0.8545, 0.0492, 0.0624], ["Se", 0.5231, 0.7163, 0.0014], ["Se", 0.5206, 0.7153, 0.1216], ["Mo", 0.6882, 0.2156, 0.0622], ["Se", 0.354, 0.8816, 0.0019], ["Se", 0.3557, 0.883, 0.1221], ["Mo", 0.8533, 0.5481, 0.0635], ["Se", 0.5222, 0.2157, 0.0018], ["Se", 0.522, 0.2164, 0.1219], ["Mo", 0.0223, 0.8828, 0.0629], ["Se", 0.6892, 0.5496, 0.0024], ["Se", 0.686, 0.5483, 0.1227], ["Mo", 0.0221, 0.3835, 0.0625], ["Se", 0.6888, 0.0495, 0.002], ["Se", 0.6867, 0.0478, 0.1221], ["O", 0.4848, 0.3044, 0.6168], ["O", 0.6355, 0.5114, 0.8777], ["Al", 0.394, 0.6958, 0.8525], ["O", 0.0791, 0.5579, 0.4645], ["Ta", 0.5111, 0.109, 0.4404], ["O", 0.096, 0.7743, 0.8086], ["O", 0.8018, 0.4389, 0.2649], ["O", 0.4608, 0.2343, 0.7542], ["O", 0.5763, 0.9828, 0.463], ["O", 0.2296, 0.0694, 0.6457], ["Al", 0.9164, 0.3978, 0.2433], ["O", 0.0779, 0.2547, 0.5159], ["O", 0.4075, 0.0852, 0.2251], ["O", 0.6418, 0.4622, 0.3558], ["Al", 0.7203, 0.3934, 0.3183], ["Al", 0.9346, 0.4012, 0.793], ["O", 0.978, 0.2439, 0.6201], ["O", 0.8996, 0.7015, 0.7287], ["Ta", 0.5047, 0.6217, 0.6963], ["O", 0.7952, 0.0714, 0.5242], ["O", 0.3432, 0.8152, 0.8742], ["Al", 0.8835, 0.0896, 0.6512], ["O", 0.0828, 0.887, 0.5558], ["Al", 0.3659, 0.8462, 0.3663], ["O", 0.6145, 0.0583, 0.2732], ["O", 0.6126, 0.7217, 0.7466], ["O", 0.1775, 0.1581, 0.5724], ["Ta", 0.5827, 0.0662, 0.6263], ["O", 0.1347, 0.9426, 0.7267], ["O", 0.5657, 0.4928, 0.4503], ["O", 0.0209, 0.0205, 0.4821], ["O", 0.2425, 0.6885, 0.378], ["O", 0.5821, 0.2546, 0.4829], ["Ta", 0.238, 0.8958, 0.6823], ["O", 0.6805, 0.4701, 0.5504], ["N", 0.6158, 0.6916, 0.6408], ["Al", 0.1765, 0.8759, 0.5076], ["Al", 0.9534, 0.669, 0.6741], ["Al", 0.7038, 0.5566, 0.4081], ["O", 0.2693, 0.3635, 0.623], ["O", 0.2811, 0.0488, 0.4912], ["O", 0.0272, 0.8172, 0.6377], ["Ta", 0.7259, 0.823, 0.5961], ["O", 0.5534, 0.2522, 0.3105], ["Ta", 0.1282, 0.3313, 0.582], ["Ta", 0.6742, 0.4027, 0.6125], ["O", 0.8604, 0.5745, 0.6231], ["Al", 0.1855, 0.5568, 0.4162], ["O", 0.8401, 0.4013, 0.3618], ["O", 0.8085, 0.7277, 0.4011], ["O", 0.3102, 0.5359, 0.4479], ["O", 0.1224, 0.8324, 0.908], ["Ta", 0.9195, 0.0994, 0.7804], ["Ta", 0.199, 0.1418, 0.8366], ["N", 0.017, 0.0085, 0.8006], ["Ta", 0.766, 0.5533, 0.8287], ["O", 0.7004, 0.2573, 0.6057], ["O", 0.6926, 0.422, 0.6837], ["O", 0.0593, 0.5236, 0.756], ["O", 0.7766, 0.2976, 0.7659], ["Ta", 0.9212, 0.1238, 0.4776], ["O", 0.397, 0.957, 0.6409], ["N", 0.0812, 0.9634, 0.3799], ["O", 0.3717, 0.3366, 0.5057], ["Al", 0.9583, 0.6108, 0.473], ["Ta", 0.6862, 0.0133, 0.3927], ["O", 0.6116, 0.8221, 0.5482], ["O", 0.4483, 0.4772, 0.8009], ["Ta", 0.9228, 0.3, 0.363], ["O", 0.2542, 0.7839, 0.519], ["Al", 0.6141, 0.9621, 0.5224], ["O", 0.3989, 0.4168, 0.3726], ["O", 0.8145, 0.7484, 0.5647], ["O", 0.9124, 0.1, 0.7128], ["O", 0.2042, 0.2376, 0.4385], ["Ta", 0.2169, 0.1681, 0.5011], ["O", 0.9869, 0.6198, 0.5367], ["Al", 0.3129, 0.2345, 0.622], ["O", 0.7923, 0.5179, 0.4542], ["Al", 0.4838, 0.0951, 0.2795], ["O", 0.1228, 0.6957, 0.6811], ["O", 0.8116, 0.738, 0.8135], ["Ta", 0.2349, 0.6688, 0.7397], ["O", 0.3456, 0.6347, 0.6962], ["Al", 0.0805, 0.9788, 0.6082], ["O", 0.544, 0.0274, 0.5609], ["N", 0.0734, 0.1338, 0.8873], ["Ta", 0.0069, 0.8427, 0.7729], ["O", 0.8375, 0.2323, 0.217], ["O", 0.8797, 0.217, 0.4325], ["O", 0.9474, 0.3089, 0.2937], ["Al", 0.9472, 0.716, 0.5789], ["N", 0.6333, 0.1478, 0.3916], ["Ta", 0.366, 0.4139, 0.4372], ["O", 0.2689, 0.0271, 0.8399], ["Ta", 0.2685, 0.0448, 0.3645], ["O", 0.9678, 0.2676, 0.8063], ["O", 0.8869, 0.4913, 0.836], ["O", 0.5327, 0.8716, 0.3669], ["O", 0.5581, 0.7177, 0.8483], ["Al", 0.681, 0.7869, 0.8036], ["Al", 0.4658, 0.3156, 0.3487], ["Al", 0.3966, 0.3443, 0.7579], ["O", 0.2341, 0.2462, 0.7802], ["O", 0.3459, 0.9541, 0.4104], ["O", 0.4399, 0.4383, 0.7045], ["Al", 0.2126, 0.8596, 0.856], ["N", 0.8195, 0.0987, 0.3426], ["O", 0.0971, 0.4055, 0.3837], ["O", 0.7524, 0.9632, 0.7998], ["O", 0.8227, 0.9669, 0.4318], ["Ta", 0.7951, 0.1138, 0.2689], ["N", 0.338, 0.95, 0.3179], ["O", 0.0599, 0.5289, 0.2195], ["O", 0.6056, 0.1476, 0.6903], ["O", 0.3151, 0.6645, 0.7973], ["O", 0.3421, 0.5497, 0.888], ["Ta", 0.9514, 0.8841, 0.4263], ["N", 0.3158, 0.8624, 0.7348], ["Al", 0.6396, 0.4236, 0.4914], ["Al", 0.1432, 0.6151, 0.5262], ["O", 0.7076, 0.9986, 0.6333], ["O", 0.341, 0.2975, 0.8734], ["O", 0.4179, 0.1993, 0.4024], ["O", 0.1548, 0.4986, 0.5638], ["Ta", 0.6354, 0.2914, 0.7317], ["O", 0.8215, 0.9753, 0.2448], ["O", 0.6716, 0.4584, 0.7782], ["O", 0.9198, 0.9767, 0.6193], ["O", 0.0323, 0.7899, 0.4627], ["Ta", 0.4528, 0.483, 0.8661], ["O", 0.3033, 0.1834, 0.3235], ["H", 0.2747, 0.8962, 0.2903], ["H", 0.1422, 0.5266, 0.2189], ["H", 0.354, 0.1272, 0.221], ["H", 0.8352, 0.9528, 0.2126], ["H", 0.3548, 0.8347, 0.9088], ["H", 0.9841, 0.0516, 0.8956], ["H", 0.0684, 0.745, 0.9221], ["H", 0.103, 0.2031, 0.914]]}, "definitions": "The barrier for holes is the channel's valence edge less the insulator's, and that for electrons is the insulator's conduction edge less the channel's. By our own rule, the glass's valence edge passes over one filled level for every 20 anions, which in oxides usually puts it 0.2 to 0.7 eV under the highest, and with nitrogen can put it further. Its conduction edge passes over up to as many empty levels that are spread over fewer than ten atoms.", "run_times": ["r²SCAN and HSE06 on the channel in our DFT code, 2 runs (3 to 12 atoms): 10 to 58 s each on 16 vCPUs (AMD EPYC).", "melt, quench and vibrations of the glass with PET-MAD, 6 runs (110 atoms): 1,590 to 1,681 s each on 4 vCPUs (AMD EPYC).", "r²SCAN relaxation of the glass in our DFT code, 6 runs (110 atoms): 153 to 321 s each on 16 vCPUs (AMD EPYC, Intel Xeon).", "levels of the glass in our DFT code, once with HSE06 and twice with dielectric-dependent PBE0, 6 runs (110 atoms): 190 to 351 s each on 16 vCPUs (AMD EPYC).", "melt and quench of the film with PET-MAD, 16 runs (140 atoms): 858 to 1,289 s each on 4 vCPUs (Intel Xeon).", "relaxation of the sheet on the film with PET-MAD and D3, 16 runs (176 atoms): 309 to 745 s each on 4 vCPUs (AMD EPYC, Intel Xeon).", "r²SCAN+rVV10 relaxation of the stack in our DFT code, 16 runs (176 atoms): 89 to 219 s each on 16 vCPUs (AMD EPYC, Intel Xeon)."]}